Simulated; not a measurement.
{"formula": "CsTlNbCl6", "space_group": "C2/c", "property": "relaxed structure and formation energy", "method": {"name": "r²SCAN+rVV10", "program": "our DFT code"}, "notes": ["A learned potential took the relaxation's first steps, and DFT finished it. No distortion of lower symmetry was looked for, except any that an order of spins or orbitals brings, so the crystal may be unstable against one.", "The values with spin–orbit coupling rest on a further run, with no atom moved and the spins started along c. All the others leave it out. In our tests on six compounds, our DFT code and VASP differed by 0.01 eV per atom on average in the coupling's effect on the formation energy.", "The hull is built from a list of measured and predicted phases of these elements, in the same method. Most of those were relaxed by a learned potential and then loosely by DFT, which in a few left the potential's cell as it was.", "In our tests the cohesive energies of 22 transition metals missed by 0.4 eV per atom on average, and a compound carries its elements' errors in proportion.", "Without spin–orbit coupling, which lowers free atoms of Tl, Pb, Bi and Po, the cohesive energy is too high.", "A label such as Cl1 counts that element's sites, in the structure's order.", "The formation energy is relative to bcc Cs, hcp Tl, bcc Nb and Cl₂ molecules.", "Our list of phases has no other structure of this formula, so none was compared.", "Without a U, the gap in r²SCAN+rVV10 of a compound with moments on an open d shell can be several times too narrow.", "r²SCAN+rVV10 can choose the wrong magnetic order, or give one to a crystal that really has none."], "caution": "Some of these results are doubtful; see the notes after them.", "values": {"formation_energy_eV_per_atom": -1.678, "energy_above_hull_meV_per_atom": 93, "cohesive_energy_eV_per_atom": 3.65, "band_gap_eV": 0.44, "gap_is_direct": false, "least_direct_gap_eV": 0.53, "density_g_per_cm3": 3.63, "volume_Å3_per_atom": 32.66, "magnetic_order": "ferromagnetic", "kind_of_order_is_decided_in_this_method": false, "net_moment_μB_per_formula_unit": 1.0, "formation_energy_with_spin_orbit_eV_per_atom": -1.659, "band_gap_with_spin_orbit_eV": 0.44, "dimensions_of_bonding": 3, "is_polar": false, "nearest_neighbours_Å": {"Nb–Cl": 2.4, "Tl–Cl": 3.01, "Cs–Cl": 3.34}, "neighbours": {"Cs": "8 Cl (6 at 3.34 to 3.68 and 2 at 4.13 Å) [2 more Cl at 4.67 Å]", "Tl": "6 Cl (2 at 3.01, 2 at 3.11 and 2 at 3.29 Å)", "Nb": "6 Cl (2 at 2.40, 2 at 2.43 and 2 at 2.45 Å) [NbCl₆ octahedron, angles 88 to 95°]", "Cl1": "1 Nb at 2.43 Å, 1 Tl at 3.01 Å and 1 Cs at 3.37 Å", "Cl2": "1 Nb at 2.40 Å, 1 Tl at 3.29 Å and 2 Cs at 3.68 and 4.13 Å", "Cl3": "1 Nb at 2.45 Å, 1 Tl at 3.11 Å and 1 Cs at 3.34 Å"}, "lowest_mixture_of_other_formulas": [{"formula": "Cs2NbCl6", "space_group": "I4/mmm", "share_of_atoms": 0.5, "formation_energy_eV_per_atom": -2.057, "structure_is_by_analogy": true}, {"formula": "Tl2NbCl6", "space_group": "I4/mmm", "share_of_atoms": 0.5, "formation_energy_eV_per_atom": -1.486, "structure_is_from": "Alexandria"}], "energy_above_that_mixture_meV_per_atom": 93}, "structure": {"cell": {"a": 8.329, "b": 10.824, "c": 13.104, "beta": 95.51}, "sites": [["Cs", "4a", 0, 0, 0], ["Tl", "4e", 0, 0.2647, 0.25], ["Nb", "4e", 0, 0.657, 0.25], ["Cl", "8f", 0.1561, 0.4955, 0.342], ["Cl", "8f", 0.1731, 0.3357, 0.6137], ["Cl", "8f", 0.1743, 0.1902, 0.8426]], "relaxed_in": "r²SCAN+rVV10", "before_relaxation": {"source": "a calculated one from the Alexandria database", "space_group": "P-31c", "cell": {"a": 7.693, "c": 13.624}, "sites": [["Cs", "2b", 0, 0, 0], ["Tl", "2c", "1/3", "2/3", 0.25], ["Nb", "2d", "2/3", "1/3", 0.25], ["Cl", "12i", 0.0712, 0.4102, 0.6464]]}}, "notes_on_the_results": {"notes": ["The crystal's relaxation moved far from the starting structure.", "The crystal's relaxation began in space group P-31c with 18 atoms in the primitive cell, and didn't keep that symmetry.", "Through its 6 Cl, Tl shares edges with 3 Nb. Through its 6 Cl, Nb shares edges with 3 Tl. That count leaves out Cs.", "The magnetic order is undecided, since the lowest states are too close to rank with confidence.", "The gap depends on the order: in r²SCAN+rVV10 and on the same k-points, another state, with opposed spins and no net moment, has a gap that is 0.05 eV wider.", "The starting structure's symmetry leaves electrons in a partly filled degenerate level, so strains that split it were tried too, and led to this state.", "The band gap is indirect, from the zone-boundary point k = (0, 1, 0) to a point near k = (0.43, 0, −0.25). Both edges of the gap belong to the majority spin. The least direct gap within one spin lies at the zone-boundary point k = (0, 1, 0). Here k is in the reciprocal axes of the conventional cell.", "Spin–orbit coupling changes the gap by at most a third, and on average narrows the direct gaps by under a third of the least one, so the bands are taken not to be inverted by it."], "on_the_method": {"known_error": "On compounds with a large volume per atom in our tests, it missed measured formation enthalpies by 0.06 eV per atom and volumes by 1.7% on average. Its competing phases and elements may have used any of our builds. Put on one zero, their energies agreed within 0.13 meV per atom in nine of ten, but about one magnetic run in fifty ended in another state."}}, "run_times": {"relaxation_and_ground_state": ["The learned potential PET-MAD, first guess at the structure, which DFT may not use (18 atoms): 20 s on 4 vCPUs (AMD EPYC).", "Our DFT code, r²SCAN+rVV10 single point (18 atoms, 18 k-points, spin-polarised): 1.9 min on 4 vCPUs (Intel Xeon).", "Our DFT code, r²SCAN+rVV10 single point, 2 runs (18 atoms, 48 k-points, spin-polarised, light settings): 16 to 31 s each on 16 vCPUs (Intel Xeon).", "Our DFT code, r²SCAN+rVV10 relaxation, 2 runs (18 atoms, 75 k-points, spin-polarised): 66 s (2 steps) and 1.9 min (12 steps) on 16 vCPUs.", "Our DFT code, r²SCAN+rVV10 single point (18 atoms, 48 k-points, light settings): 9 s on 4 vCPUs (Intel Xeon).", "Our DFT code, r²SCAN+rVV10 single point, 18 runs (spin-polarised): from 5 s (18 atoms, 48 k-points, light settings) to 2.0 min (36 atoms, 48 k-points, light settings) on 16 vCPUs, summing to 11 min.", "Our DFT code, r²SCAN+rVV10 relaxation, 7 runs (spin-polarised): from 21 s (18 atoms, 45 k-points, 2 steps) to 97 s (18 atoms, 32 k-points, 15 steps) on 16 vCPUs, summing to 6.4 min.", "Our DFT code, r²SCAN+rVV10 single point with band energies, 3 runs (18 atoms, spin-polarised): from 23 s (24 k-points, bands at 18 k-points) to 73 s (72 k-points, bands at 59 k-points) on 16 vCPUs (Intel Xeon), summing to 2.6 min.", "Our DFT code, r²SCAN+rVV10+SOC single point with band energies, 2 runs (18 atoms, 24 k-points): 47 s (bands at 18 k-points) and 53 s (with a search for the band edges over many further k-points) on 16 vCPUs (Intel Xeon).", "Together these used 6.9 vCPU-hours."]}}